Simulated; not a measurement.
{"formula": "Sc2GeP", "space_group": "Cmcm", "property": "plasma frequency and Fermi velocity", "method": {"name": "r²SCAN", "program": "The DFT code and BoltzTraP2 26.3.1", "known_error": "In our tests on 28 metals, its plasma frequencies missed the measured ones by 13% in the median and were mostly too high, most of all in the magnets Fe and FeSn, at 1.7 and 2.6 times the measured."}, "notes": ["BoltzTraP2 interpolated the bands from 265 irreducible k-points. The sums over the Fermi surface are at 300 K, without spin–orbit coupling. The plasma frequency is Drude's, unscreened. All electrons are taken to have one mean free path λ, which isn't calculated. Correlations that make electrons heavier are left out."], "structure": {"cell": {"a": 3.905, "b": 20.785, "c": 3.756}, "sites": [["Sc", "4c", 0, 0.0658, 0.25], ["Sc", "4c", 0, 0.3125, 0.25], ["Ge", "4c", 0, 0.4556, 0.25], ["P", "4c", 0, 0.1877, 0.25]], "relaxed_in": "r²SCAN", "starting_structure": "a calculated one from the Alexandria database"}, "values": {"plasma_frequency_eV": 3.0, "rms_fermi_velocity_1e5_m_per_s": 4.59, "resistivity_times_mean_free_path_1e-16_ohm_m2": 26.6, "lowest_plasma_frequency_eV": 2.27, "highest_plasma_frequency_eV": 3.95, "resistivity_times_mean_free_path_along_best_axis_1e-16_ohm_m2": 14.6, "resistivity_times_mean_free_path_along_worst_axis_1e-16_ohm_m2": 53.1}, "ground_state": {"method": "r²SCAN", "program": "dft", "energy_above_hull_meV_per_atom": 5, "magnetic_order": "none"}, "notes_on_the_results": {"notes": ["The plasma frequency is 3.95 eV along c, 2.48 along b and 2.27 along a, with a root mean square of 3.00. On their own k-mesh, these sums have 0.31 states per eV and atom at the Fermi level.", "The resistivity times λ is 14.6 × 10⁻¹⁶ Ω m² along c, 39.2 along b and 53.1 along a, with a harmonic mean of 26.6."]}, "run_times": {"this_property": ["r²SCAN single point with band energies (8 atoms, 280 k-points, bands at 98 k-points): 15 s on 4 vCPUs (AMD EPYC).", "r²SCAN single point with band energies, 2 runs (8 atoms, 280 k-points): 9 s (bands at 265 k-points) and 22 s (bands at 320 k-points) on 16 vCPUs (AMD EPYC).", "BoltzTraP2, band interpolation and Boltzmann transport, 2 runs (8 atoms, 4 bands): 5 s (98 irreducible k-points) and 5 s (265 irreducible k-points) on 4 vCPUs (AMD EPYC).", "Together these used 9.9 vCPU-minutes."]}}